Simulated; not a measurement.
{"formula": "YCrB4", "space_group": "Pbam", "property": "surface energy and work function", "of": {"face": "(0 1 0)", "termination": "2 B, with Y at 0.42 Å beneath it as cut"}, "method": {"name": "r²SCAN on a slab", "program": "dft", "known_error": "In our r²SCAN tests on four faces of Fe and Ni, work functions were 0.25 to 1.0 eV too low, and Fe's mean surface energy matched measurement; other magnets' are untested."}, "notes": ["The slab was started in the crystal's magnetic order, and no other was tried at the face.", "The surface stress is rough: in our test on one face of a metal, it went from 0.8 to 1.9 N/m with the mesh and the thickness.", "The moments are sizes, for each element's outermost atoms, however deep those lie. Each is within a sphere whose radius is about 0.4 of its atom's shortest bond, so a change in that bond at the face changes the value by that alone.", "The cut breaks 38.9 Y–B (2.66 to 2.73 Å), 9.7 B–B (1.83 Å) and 9.7 Y–Cr (3.06 Å) bonds per nm², for the two new faces together.", "The slab is bare and stoichiometric. A learned potential (PET-OMat) chose its cut and starting positions, from which r²SCAN relaxed it. A reconstruction may have been missed, and no other thickness was tried.", "The remaining notes are on the crystal's structure and ground state.", "r²SCAN can give a metal moments that are too large, or that the real one lacks, and can choose the wrong order."], "structure": {"cell": {"a": 5.942, "b": 11.49, "c": 3.458}, "sites": [["Y", "4g", 0.1238, 0.1513, 0], ["Cr", "4g", 0.1262, 0.4173, 0], ["B", "4h", 0.0251, 0.691, 0.5], ["B", "4h", 0.113, 0.5465, 0.5], ["B", "4h", 0.1378, 0.9678, 0.5], ["B", "4h", 0.2179, 0.8155, 0.5]], "relaxed_in": "r²SCAN", "starting_structure": "a measured one from the Crystallography Open Database", "slab": {"atoms": 24, "thickness_A": 11.5, "surface_cell": {"a": 3.46, "b": 5.94, "gamma": 90.0}}}, "values": {"surface_energy_J_per_m2": 3.0, "work_function_eV": 4.2, "tensile_surface_stress_averaged_over_directions_N_per_m": 0.3, "outer_atoms_move_out_from_slab_middle_A": {"B": -0.13}, "moment_within_spheres_of_topmost_atoms_μB": {"Cr": 1.43}, "their_moment_within_spheres_in_the_crystal_μB": {"Cr": 1.66}}, "ground_state": {"method": "r²SCAN", "program": "dft", "energy_above_hull_meV_per_atom": 0, "magnetic_order": "antiferromagnetic"}, "run_times": {"this_property": ["The learned potential PET-OMat, first guess at the structure, which DFT may not use (24 atoms): 9 s on 4 vCPUs (AMD EPYC).", "The learned potential PET-OMat, screening and relaxations of candidate slabs, 4 runs: from 37 s (at most 96 atoms, 1 face) to 3.2 min (at most 96 atoms, 12 faces) on 16 vCPUs, summing to 7.9 min.", "r²SCAN relaxation in a fixed cell, 3 runs (spin-polarised, cell with vacuum): from 66 s (24 atoms, 77 k-points, 7 steps) to 8.4 min (120 atoms, 16 k-points, 5 steps) on 16 vCPUs (AMD EPYC), summing to 12 min.", "r²SCAN single point (120 atoms, 30 k-points, spin-polarised, cell with vacuum): 6.3 min on 32 vCPUs (AMD EPYC).", "r²SCAN single point, 5 runs (spin-polarised): from 68 s (24 atoms, 160 k-points, cell with vacuum) to 3.3 min (24 atoms, 900 k-points) on 16 vCPUs (AMD EPYC), summing to 10 min.", "Together these used 11 vCPU-hours.", "These runs were for 3 cuts of its faces together."]}}